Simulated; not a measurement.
{"formula": "Ti3Sb", "space_group": "Pmmn", "property": "a calculation that gave no result", "of": {"calculation": "magnetocrystalline anisotropy", "settings": {"functional": "r2SCAN", "self-consistent": false}}, "method": {"name": "magnetocrystalline anisotropy, for the crystal as relaxed in r²SCAN", "program": "dft"}, "notes": ["The remaining notes are on the crystal's structure and ground state.", "r²SCAN can give a metal moments that are too large, or that the real one lacks, and can choose the wrong order."], "caution": "The crystal's structure or ground state is in some doubt; see the notes after the results.", "structure": {"origin_choice": 2, "cell": {"a": 4.777, "b": 5.698, "c": 5.239}, "sites": [["Ti", "2a", 0.25, 0.25, 0.1474], ["Ti", "4e", 0.25, 0.5004, 0.6412], ["Sb", "2b", 0.25, 0.75, 0.1587]], "relaxed_in": "r²SCAN", "starting_structure": "a calculated one from the Open Quantum Materials Database"}, "ground_state": {"method": "r²SCAN", "program": "dft", "energy_above_hull_meV_per_atom": 61, "magnetic_order": "antiferromagnetic"}, "notes_on_the_results": {"notes": ["The anisotropy is not settled, since the spins' response to spin–orbit coupling could not be solved.", "The remaining notes are on the crystal's structure and ground state.", "The crystal lies 61 meV per atom above another structure of this formula, a measured one (COD 1531827) in space group Pm-3n."]}, "run_times": {"this_calculation": ["r²SCAN single point with force-theorem magnetic anisotropy, stopped by an error (16 atoms, 128 k-points, spin-polarised): 36 s on 16 vCPUs (AMD EPYC)."]}}